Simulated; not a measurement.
{"formula": "Mg2CoIn", "space_group": "Cmcm", "property": "relaxed structure and formation energy", "method": {"name": "r²SCAN", "program": "dft", "known_error": "On magnetic metals in our tests, it missed measured formation enthalpies by 0.08 eV per atom and volumes by 2% on average. Its competing phases and elements may have used any of our builds. Put on one zero, their energies agreed within 0.13 meV per atom in nine of ten, but about one magnetic run in fifty ended in another state."}, "notes": ["A learned potential took the relaxation's first steps, and DFT finished it. No distortion of lower symmetry was looked for, except any that an order of spins or orbitals brings, so the crystal may be unstable against one.", "The hull is built from a list of measured and predicted phases of these elements, in the same method. Most of those were relaxed by a learned potential and then loosely by DFT, which in a few left the potential's cell as it was.", "In our tests the cohesive energies of 22 transition metals missed by 0.4 eV per atom on average, and a compound carries its elements' errors in proportion.", "The states at the Fermi level are averaged over about 0.1 eV.", "The formation energy is relative to hcp Mg, ferromagnetic fcc Co (lower in r²SCAN than its usual form) and tetragonal In.", "Our list of phases has no other structure of this formula, so none was compared.", "r²SCAN puts the magnetic metals Cr, Fe and Co too low in energy beside many of their compounds, so one that has been made can seem unstable, most of all where that element is among its competing phases. In our tests, the formation energies of CoSb, Co₂P, Zr₂Co, HfCo₂, FeGe, FeSi and Cr₃Si lay about 0.1 to 0.2 eV per atom above measured ones, but those of Pt's alloys with Cr or Fe (CrPt₃, FePt, FePt₃ and Fe₃Pt) lay about as far below.", "r²SCAN can give a metal moments that are too large, or that the real one lacks, and can choose the wrong order."], "caution": "Some of these results are doubtful; see the notes after them.", "structure": {"cell": {"a": 4.416, "b": 8.103, "c": 8.586}, "sites": [["Mg", "8f", 0, 0.1653, 0.077], ["Co", "4c", 0, 0.8178, 0.25], ["In", "4c", 0, 0.4934, 0.25]], "relaxed_in": "r²SCAN", "before_relaxation": {"source": "a guess, made by putting other elements into a known structure and scaling its cell", "space_group": "P6_3/mmc", "cell": {"a": 4.574, "c": 8.179}, "sites": [["Mg", "4f", "1/3", "2/3", 0.5771], ["Co", "2c", "1/3", "2/3", 0.25], ["In", "2b", 0, 0, 0.25]]}}, "values": {"formation_energy_eV_per_atom": 0.056, "energy_above_hull_meV_per_atom": 153, "cohesive_energy_eV_per_atom": 2.58, "band_gap_eV": 0.0, "states_at_fermi_level_per_eV_per_atom": 0.43, "unenhanced_sommerfeld_coefficient_mJ_per_K2_per_mol_of_atoms": 1.02, "density_g_per_cm3": 4.81, "volume_Å3_per_atom": 19.2, "magnetic_order": "ferromagnetic", "kind_of_order_is_decided_in_this_method": false, "net_moment_μB_per_formula_unit": 1.41, "dimensions_of_bonding": 3, "is_polar": false, "nearest_neighbours_Å": {"Co–In": 2.63, "Mg–Co": 2.81}, "neighbours": {"Mg": "4 Co (1 at 2.81, 2 at 2.93 and 1 at 3.18 Å), 4 Mg (2 at 2.92, 1 at 2.97 and 1 at 2.99 Å) and 3 In (2 at 3.00 and 1 at 3.04 Å)", "Co": "3 In at 2.63 Å and 8 Mg (2 at 2.81, 4 at 2.93 and 2 at 3.18 Å)", "In": "3 Co at 2.63 Å and 6 Mg (4 at 3.00 and 2 at 3.04 Å)"}, "lowest_mixture_of_other_formulas": [{"formula": "Mg2In", "space_group": "P-62m", "share_of_atoms": 0.75, "formation_energy_eV_per_atom": -0.13, "structure_is_from": "the Materials Project"}, {"formula": "Co", "share_of_atoms": 0.25}], "energy_above_that_mixture_meV_per_atom": 153}, "notes_on_the_results": {"notes": ["The crystal's relaxation began in space group P6_3/mmc with 8 atoms in the primitive cell, and didn't keep that symmetry.", "The magnetic order is undecided, since an order that lay near or below parallel spins in rougher runs has no final run on this structure."]}, "run_times": {"relaxation_and_ground_state": ["The learned potential PET-OMat, first guess at the structure, which DFT may not use (8 atoms): 11 s on 4 vCPUs (AMD EPYC).", "r²SCAN single point, 3 runs (8 atoms, spin-polarised): from 20 s (75 k-points) to 29 s (256 k-points, light settings) on 4 vCPUs (AMD EPYC), summing to 77 s.", "r²SCAN relaxation (8 atoms, 405 k-points, spin-polarised, 5 steps): 39 s on 16 vCPUs (AMD EPYC).", "r²SCAN single point, 6 runs (8 atoms): from 9 s (320 k-points, light settings) to 25 s (726 k-points, spin-polarised) on 4 vCPUs (AMD EPYC), summing to 98 s.", "r²SCAN single point, 19 runs (spin-polarised): from 9 s (16 atoms, 128 k-points, light settings) to 96 s (32 atoms, 216 k-points) on 16 vCPUs (AMD EPYC), summing to 9.6 min.", "r²SCAN relaxation, 7 runs (spin-polarised): from 13 s (8 atoms, 726 k-points, 4 steps) to 2.7 min (32 atoms, 216 k-points, 5 steps) on 16 vCPUs (AMD EPYC), summing to 7.5 min.", "r²SCAN single point with band energies (8 atoms, 576 k-points, bands at 238 k-points, spin-polarised): 26 s on 16 vCPUs (AMD EPYC).", "Together these used 5.1 vCPU-hours."]}}